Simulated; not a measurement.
{"series": "On the (10-14) face of a dichloride of the CdCl₂ type, Hdmae hands one dmae to a metal atom, and leaves with one of the surface's halogen atoms", "what_changes": "the compound", "about": "These values are gathered from the members' own records, and the series may have further members that aren't given here. A pair of members is compared in the methods that have both. The methods disagree on it if two put it in opposite orders, each by more than any stated margin, and it's otherwise too close to tell if one is within that margin. Signs are counted likewise. A percentage is null where the mean size is within the margin. Agreement between methods doesn't show that they're right.", "quantities": [{"quantity": "the barrier from the lowest earlier minimum on the surface to the saddle, in eV", "methods_and_checks": ["A model of a step in thermal atomic layer etching. Materials and reagents are varied systematically, so this pair needn't be a known or workable etch. A star marks what is bound to the surface. Each gas is the one written molecule, though some would condense or form dimers, as those of Al and Ga do strongly. Plane-wave PAW DFT on slabs in the DFT code, with no zero-point terms. A learned potential proposed the structures, r²SCAN+rVV10 converged them, and any other method is a single point on those. This sort missed our check against the temperatures at which chlorosilanes begin to exchange Cl for F on fluoride powders, which tests only an order. Over 14 cases, the path's highest point over the free reagent in r²SCAN+rVV10 put 16 of 22 like pairs (73%) in the measured order, where the mark was 75% and chance gives 50%. No other reagent or sort of surface was tested. Si(CH₃)₄, which doesn't react, lay above SiCl₄ on 5 of the 5 fluorides that have both values, where the mark was 5 of 6. No single step's measured barrier was found. RPBE has no dispersion term, so can put a state that dispersion binds, as it does a large adsorbed molecule, far too high. The methods' agreement is therefore also counted without it. A search with twice the effort and another seed led DFT to a highest saddle or a product over 0.1 eV lower in 8 of 28 repeated cases (by up to 1.19 eV), and to another sort of outcome in 3. On bare oxides alone, it found a lower one in 4 of 7. "], "members": [{"member": "MgCl₂", "note": "Cl* + Hdmae → dmae* + HCl. dmae is 2-dimethylaminoethoxide. H goes to a bridging Cl of the same Mg atom. A learned potential found a lower route with no saddle. In r²SCAN+rVV10 another proposed path, which the kept run didn't follow, has a saddle 0.7 eV lower. Its own record lists a doubt.", "r²SCAN+rVV10": 1.33, "HSE06-D3(BJ)": 1.34, "rev-vdW-DF2": 1.19, "RPBE": 1.09, "ωB97M-V": 1.49}, {"member": "NiCl₂", "note": "Cl* + Hdmae → dmae* + HCl. dmae is 2-dimethylaminoethoxide. H goes to a bridging Cl of the same Ni atom. No path was converged up to one of its minima, so a higher saddle may lie there. HSE06-D3(BJ) is less sure here. Its own record lists a doubt. It counts from the gas bound at another site.", "r²SCAN+rVV10": 1.72, "HSE06-D3(BJ)": 1.72, "rev-vdW-DF2": 1.51, "RPBE": 1.19, "ωB97M-V": 1.87}], "agreement": {"margin": 0.03, "all methods but RPBE": {"on_each_member's_sign": {"agree": 2, "disagree": 0}, "on_each_pair's_order": {"agree": 1, "disagree": 0}}, "all methods": {"on_each_member's_sign": {"agree": 2, "disagree": 0}, "on_each_pair's_order": {"agree": 1, "disagree": 0}}, "HSE06-D3(BJ) against r²SCAN+rVV10": {"on_each_member's_sign": {"agree": 2, "disagree": 0}, "on_each_pair's_order": {"agree": 1, "disagree": 0}, "mean_difference": 0.005, "mean_absolute_difference_as_percent_of_the_mean_size": 0.3, "mean_absolute_difference_in_changes_between_members_as_percent_of_their_mean_size": 2.6}, "rev-vdW-DF2 against r²SCAN+rVV10": {"on_each_member's_sign": {"agree": 2, "disagree": 0}, "on_each_pair's_order": {"agree": 1, "disagree": 0}, "mean_difference": -0.175, "mean_absolute_difference_as_percent_of_the_mean_size": 11.5, "mean_absolute_difference_in_changes_between_members_as_percent_of_their_mean_size": 17.9}, "ωB97M-V against r²SCAN+rVV10": {"on_each_member's_sign": {"agree": 2, "disagree": 0}, "on_each_pair's_order": {"agree": 1, "disagree": 0}, "mean_difference": 0.155, "mean_absolute_difference_as_percent_of_the_mean_size": 10.2, "mean_absolute_difference_in_changes_between_members_as_percent_of_their_mean_size": 2.6}, "RPBE against r²SCAN+rVV10": {"on_each_member's_sign": {"agree": 2, "disagree": 0}, "on_each_pair's_order": {"agree": 1, "disagree": 0}, "mean_difference": -0.385, "mean_absolute_difference_as_percent_of_the_mean_size": 25.2, "mean_absolute_difference_in_changes_between_members_as_percent_of_their_mean_size": 74.4}}}, {"quantity": "the largest rise on the whole way from the reactants to the products, any desorption included, in eV", "methods_and_checks": ["A model of a step in thermal atomic layer etching. Materials and reagents are varied systematically, so this pair needn't be a known or workable etch. A star marks what is bound to the surface. Each gas is the one written molecule, though some would condense or form dimers, as those of Al and Ga do strongly. Plane-wave PAW DFT on slabs in the DFT code, with no zero-point terms. A learned potential proposed the structures, r²SCAN+rVV10 converged them, and any other method is a single point on those. This sort missed our check against the temperatures at which chlorosilanes begin to exchange Cl for F on fluoride powders, which tests only an order. Over 14 cases, the path's highest point over the free reagent in r²SCAN+rVV10 put 16 of 22 like pairs (73%) in the measured order, where the mark was 75% and chance gives 50%. No other reagent or sort of surface was tested. Si(CH₃)₄, which doesn't react, lay above SiCl₄ on 5 of the 5 fluorides that have both values, where the mark was 5 of 6. No single step's measured barrier was found. RPBE has no dispersion term, so can put a state that dispersion binds, as it does a large adsorbed molecule, far too high. The methods' agreement is therefore also counted without it. A search with twice the effort and another seed led DFT to a highest saddle or a product over 0.1 eV lower in 8 of 28 repeated cases (by up to 1.19 eV), and to another sort of outcome in 3. On bare oxides alone, it found a lower one in 4 of 7. "], "members": [{"member": "MgCl₂", "note": "Cl* + Hdmae → dmae* + HCl. dmae is 2-dimethylaminoethoxide. H goes to a bridging Cl of the same Mg atom. A learned potential found a lower route with no saddle. In r²SCAN+rVV10 another proposed path, which the kept run didn't follow, has a saddle 0.7 eV lower. Its own record lists a doubt.", "r²SCAN+rVV10": 1.33, "HSE06-D3(BJ)": 1.34, "rev-vdW-DF2": 1.19, "RPBE": 1.09, "ωB97M-V": 1.49}, {"member": "NiCl₂", "note": "Cl* + Hdmae → dmae* + HCl. dmae is 2-dimethylaminoethoxide. H goes to a bridging Cl of the same Ni atom. No path was converged up to one of its minima, so a higher saddle may lie there. HSE06-D3(BJ) is less sure here. Its own record lists a doubt. It counts from the gas bound at another site.", "r²SCAN+rVV10": 1.72, "HSE06-D3(BJ)": 1.72, "rev-vdW-DF2": 1.51, "RPBE": 1.19, "ωB97M-V": 1.87}], "agreement": {"margin": 0.03, "all methods but RPBE": {"on_each_member's_sign": {"agree": 2, "disagree": 0}, "on_each_pair's_order": {"agree": 1, "disagree": 0}}, "all methods": {"on_each_member's_sign": {"agree": 2, "disagree": 0}, "on_each_pair's_order": {"agree": 1, "disagree": 0}}, "HSE06-D3(BJ) against r²SCAN+rVV10": {"on_each_member's_sign": {"agree": 2, "disagree": 0}, "on_each_pair's_order": {"agree": 1, "disagree": 0}, "mean_difference": 0.005, "mean_absolute_difference_as_percent_of_the_mean_size": 0.3, "mean_absolute_difference_in_changes_between_members_as_percent_of_their_mean_size": 2.6}, "rev-vdW-DF2 against r²SCAN+rVV10": {"on_each_member's_sign": {"agree": 2, "disagree": 0}, "on_each_pair's_order": {"agree": 1, "disagree": 0}, "mean_difference": -0.175, "mean_absolute_difference_as_percent_of_the_mean_size": 11.5, "mean_absolute_difference_in_changes_between_members_as_percent_of_their_mean_size": 17.9}, "ωB97M-V against r²SCAN+rVV10": {"on_each_member's_sign": {"agree": 2, "disagree": 0}, "on_each_pair's_order": {"agree": 1, "disagree": 0}, "mean_difference": 0.155, "mean_absolute_difference_as_percent_of_the_mean_size": 10.2, "mean_absolute_difference_in_changes_between_members_as_percent_of_their_mean_size": 2.6}, "RPBE against r²SCAN+rVV10": {"on_each_member's_sign": {"agree": 2, "disagree": 0}, "on_each_pair's_order": {"agree": 1, "disagree": 0}, "mean_difference": -0.385, "mean_absolute_difference_as_percent_of_the_mean_size": 25.2, "mean_absolute_difference_in_changes_between_members_as_percent_of_their_mean_size": 74.4}}}, {"quantity": "the saddle's energy from the gas, in eV", "methods_and_checks": ["A model of a step in thermal atomic layer etching. Materials and reagents are varied systematically, so this pair needn't be a known or workable etch. A star marks what is bound to the surface. Each gas is the one written molecule, though some would condense or form dimers, as those of Al and Ga do strongly. Plane-wave PAW DFT on slabs in the DFT code, with no zero-point terms. A learned potential proposed the structures, r²SCAN+rVV10 converged them, and any other method is a single point on those. This sort missed our check against the temperatures at which chlorosilanes begin to exchange Cl for F on fluoride powders, which tests only an order. Over 14 cases, the path's highest point over the free reagent in r²SCAN+rVV10 put 16 of 22 like pairs (73%) in the measured order, where the mark was 75% and chance gives 50%. No other reagent or sort of surface was tested. Si(CH₃)₄, which doesn't react, lay above SiCl₄ on 5 of the 5 fluorides that have both values, where the mark was 5 of 6. No single step's measured barrier was found. RPBE has no dispersion term, so can put a state that dispersion binds, as it does a large adsorbed molecule, far too high. The methods' agreement is therefore also counted without it. A search with twice the effort and another seed led DFT to a highest saddle or a product over 0.1 eV lower in 8 of 28 repeated cases (by up to 1.19 eV), and to another sort of outcome in 3. On bare oxides alone, it found a lower one in 4 of 7. "], "members": [{"member": "MgCl₂", "note": "Cl* + Hdmae → dmae* + HCl. dmae is 2-dimethylaminoethoxide. H goes to a bridging Cl of the same Mg atom. A learned potential found a lower route with no saddle. In r²SCAN+rVV10 another proposed path, which the kept run didn't follow, has a saddle 0.7 eV lower. Its own record lists a doubt.", "r²SCAN+rVV10": -0.19, "HSE06-D3(BJ)": -0.11, "rev-vdW-DF2": -0.14, "RPBE": 0.76, "ωB97M-V": -0.13}, {"member": "NiCl₂", "note": "Cl* + Hdmae → dmae* + HCl. dmae is 2-dimethylaminoethoxide. H goes to a bridging Cl of the same Ni atom. No path was converged up to one of its minima, so a higher saddle may lie there. HSE06-D3(BJ) is less sure here. Its own record lists a doubt.", "r²SCAN+rVV10": 0.13, "HSE06-D3(BJ)": 0.34, "rev-vdW-DF2": 0.19, "RPBE": 1.13, "ωB97M-V": 0.22}], "agreement": {"margin": 0.03, "all methods but RPBE": {"on_each_member's_sign": {"agree": 2, "disagree": 0}, "on_each_pair's_order": {"agree": 1, "disagree": 0}}, "all methods": {"on_each_member's_sign": {"agree": 1, "disagree": 1}, "on_each_pair's_order": {"agree": 1, "disagree": 0}}, "HSE06-D3(BJ) against r²SCAN+rVV10": {"on_each_member's_sign": {"agree": 2, "disagree": 0}, "on_each_pair's_order": {"agree": 1, "disagree": 0}, "mean_difference": 0.145, "mean_absolute_difference_as_percent_of_the_mean_size": 90.6, "mean_absolute_difference_in_changes_between_members_as_percent_of_their_mean_size": 40.6}, "rev-vdW-DF2 against r²SCAN+rVV10": {"on_each_member's_sign": {"agree": 2, "disagree": 0}, "on_each_pair's_order": {"agree": 1, "disagree": 0}, "mean_difference": 0.055, "mean_absolute_difference_as_percent_of_the_mean_size": 34.4, "mean_absolute_difference_in_changes_between_members_as_percent_of_their_mean_size": 3.1}, "ωB97M-V against r²SCAN+rVV10": {"on_each_member's_sign": {"agree": 2, "disagree": 0}, "on_each_pair's_order": {"agree": 1, "disagree": 0}, "mean_difference": 0.075, "mean_absolute_difference_as_percent_of_the_mean_size": 46.9, "mean_absolute_difference_in_changes_between_members_as_percent_of_their_mean_size": 9.4}, "RPBE against r²SCAN+rVV10": {"on_each_member's_sign": {"agree": 1, "disagree": 1}, "on_each_pair's_order": {"agree": 1, "disagree": 0}, "mean_difference": 0.975, "mean_absolute_difference_as_percent_of_the_mean_size": 609.4, "mean_absolute_difference_in_changes_between_members_as_percent_of_their_mean_size": 15.6}}}, {"quantity": "the adsorption energy, in eV", "methods_and_checks": ["A model of a step in thermal atomic layer etching. Materials and reagents are varied systematically, so this pair needn't be a known or workable etch. A star marks what is bound to the surface. Each gas is the one written molecule, though some would condense or form dimers, as those of Al and Ga do strongly. Plane-wave PAW DFT on slabs in the DFT code, with no zero-point terms. A learned potential proposed the structures, r²SCAN+rVV10 converged them, and any other method is a single point on those. This sort missed our check against the temperatures at which chlorosilanes begin to exchange Cl for F on fluoride powders, which tests only an order. Over 14 cases, the path's highest point over the free reagent in r²SCAN+rVV10 put 16 of 22 like pairs (73%) in the measured order, where the mark was 75% and chance gives 50%. No other reagent or sort of surface was tested. Si(CH₃)₄, which doesn't react, lay above SiCl₄ on 5 of the 5 fluorides that have both values, where the mark was 5 of 6. No single step's measured barrier was found. RPBE has no dispersion term, so can put a state that dispersion binds, as it does a large adsorbed molecule, far too high. The methods' agreement is therefore also counted without it. A search with twice the effort and another seed led DFT to a highest saddle or a product over 0.1 eV lower in 8 of 28 repeated cases (by up to 1.19 eV), and to another sort of outcome in 3. On bare oxides alone, it found a lower one in 4 of 7. "], "members": [{"member": "MgCl₂", "note": "Cl* + Hdmae → dmae* + HCl. dmae is 2-dimethylaminoethoxide. Its own record lists a doubt.", "r²SCAN+rVV10": -1.52, "HSE06-D3(BJ)": -1.45, "rev-vdW-DF2": -1.32, "RPBE": -0.34, "ωB97M-V": -1.62}, {"member": "NiCl₂", "note": "Cl* + Hdmae → dmae* + HCl. dmae is 2-dimethylaminoethoxide. Its own record lists a doubt.", "r²SCAN+rVV10": -1.59, "HSE06-D3(BJ)": -1.37, "rev-vdW-DF2": -1.32, "RPBE": -0.06, "ωB97M-V": -1.65}], "agreement": {"margin": 0.03, "all methods but RPBE": {"on_each_member's_sign": {"agree": 2, "disagree": 0}, "on_each_pair's_order": {"agree": 0, "disagree": 1}}, "all methods": {"on_each_member's_sign": {"agree": 2, "disagree": 0}, "on_each_pair's_order": {"agree": 0, "disagree": 1}}, "HSE06-D3(BJ) against r²SCAN+rVV10": {"on_each_member's_sign": {"agree": 2, "disagree": 0}, "on_each_pair's_order": {"agree": 0, "disagree": 1}, "mean_difference": 0.145, "mean_absolute_difference_as_percent_of_the_mean_size": 9.3, "mean_absolute_difference_in_changes_between_members_as_percent_of_their_mean_size": 214.3}, "rev-vdW-DF2 against r²SCAN+rVV10": {"on_each_member's_sign": {"agree": 2, "disagree": 0}, "on_each_pair's_order": {"agree": 0, "disagree": 0, "too_close_to_tell": 1}, "mean_difference": 0.235, "mean_absolute_difference_as_percent_of_the_mean_size": 15.1, "mean_absolute_difference_in_changes_between_members_as_percent_of_their_mean_size": 100.0}, "ωB97M-V against r²SCAN+rVV10": {"on_each_member's_sign": {"agree": 2, "disagree": 0}, "on_each_pair's_order": {"agree": 0, "disagree": 0, "too_close_to_tell": 1}, "mean_difference": -0.08, "mean_absolute_difference_as_percent_of_the_mean_size": 5.1, "mean_absolute_difference_in_changes_between_members_as_percent_of_their_mean_size": 57.1}, "RPBE against r²SCAN+rVV10": {"on_each_member's_sign": {"agree": 2, "disagree": 0}, "on_each_pair's_order": {"agree": 0, "disagree": 1}, "mean_difference": 1.35, "mean_absolute_difference_as_percent_of_the_mean_size": 87.1, "mean_absolute_difference_in_changes_between_members_as_percent_of_their_mean_size": 500.0}}}, {"quantity": "the reaction energy, in eV", "methods_and_checks": ["A model of a step in thermal atomic layer etching. Materials and reagents are varied systematically, so this pair needn't be a known or workable etch. A star marks what is bound to the surface. Each gas is the one written molecule, though some would condense or form dimers, as those of Al and Ga do strongly. Plane-wave PAW DFT on slabs in the DFT code, with no zero-point terms. A learned potential proposed the structures, r²SCAN+rVV10 converged them, and any other method is a single point on those. This sort missed our check against the temperatures at which chlorosilanes begin to exchange Cl for F on fluoride powders, which tests only an order. Over 14 cases, the path's highest point over the free reagent in r²SCAN+rVV10 put 16 of 22 like pairs (73%) in the measured order, where the mark was 75% and chance gives 50%. No other reagent or sort of surface was tested. Si(CH₃)₄, which doesn't react, lay above SiCl₄ on 5 of the 5 fluorides that have both values, where the mark was 5 of 6. No single step's measured barrier was found. RPBE has no dispersion term, so can put a state that dispersion binds, as it does a large adsorbed molecule, far too high. The methods' agreement is therefore also counted without it. A search with twice the effort and another seed led DFT to a highest saddle or a product over 0.1 eV lower in 8 of 28 repeated cases (by up to 1.19 eV), and to another sort of outcome in 3. On bare oxides alone, it found a lower one in 4 of 7. "], "members": [{"member": "MgCl₂", "note": "Cl* + Hdmae → dmae* + HCl. dmae is 2-dimethylaminoethoxide. The surface after is in the lowest form that was found with the ligand on that atom, and not the path's own. Its own record lists a doubt.", "r²SCAN+rVV10": -0.7, "rev-vdW-DF2": -0.67, "RPBE": 0.0, "HSE06-D3(BJ)": -0.61, "ωB97M-V": -0.78}, {"member": "NiCl₂", "note": "Cl* + Hdmae → dmae* + HCl. dmae is 2-dimethylaminoethoxide. The surface after is in the lowest form that was found with the ligand on that atom, and not the path's own. Its own record lists a doubt.", "r²SCAN+rVV10": -0.74, "rev-vdW-DF2": -0.58, "RPBE": 0.3, "HSE06-D3(BJ)": -0.53, "ωB97M-V": -0.83}], "agreement": {"margin": 0.03, "all methods but RPBE": {"on_each_member's_sign": {"agree": 2, "disagree": 0}, "on_each_pair's_order": {"agree": 0, "disagree": 1}}, "all methods": {"on_each_member's_sign": {"agree": 0, "disagree": 1, "too_close_to_tell": 1}, "on_each_pair's_order": {"agree": 0, "disagree": 1}}, "rev-vdW-DF2 against r²SCAN+rVV10": {"on_each_member's_sign": {"agree": 2, "disagree": 0}, "on_each_pair's_order": {"agree": 0, "disagree": 1}, "mean_difference": 0.095, "mean_absolute_difference_as_percent_of_the_mean_size": 13.2, "mean_absolute_difference_in_changes_between_members_as_percent_of_their_mean_size": 325.0}, "HSE06-D3(BJ) against r²SCAN+rVV10": {"on_each_member's_sign": {"agree": 2, "disagree": 0}, "on_each_pair's_order": {"agree": 0, "disagree": 1}, "mean_difference": 0.15, "mean_absolute_difference_as_percent_of_the_mean_size": 20.8, "mean_absolute_difference_in_changes_between_members_as_percent_of_their_mean_size": 300.0}, "ωB97M-V against r²SCAN+rVV10": {"on_each_member's_sign": {"agree": 2, "disagree": 0}, "on_each_pair's_order": {"agree": 1, "disagree": 0}, "mean_difference": -0.085, "mean_absolute_difference_as_percent_of_the_mean_size": 11.8, "mean_absolute_difference_in_changes_between_members_as_percent_of_their_mean_size": 25.0}, "RPBE against r²SCAN+rVV10": {"on_each_member's_sign": {"agree": 0, "disagree": 1, "too_close_to_tell": 1}, "on_each_pair's_order": {"agree": 0, "disagree": 1}, "mean_difference": 0.87, "mean_absolute_difference_as_percent_of_the_mean_size": 120.8, "mean_absolute_difference_in_changes_between_members_as_percent_of_their_mean_size": 850.0}}}]}